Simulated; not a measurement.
{"formula": "Mg3HgSe4", "space_group": "P-43m", "property": "phonon spectrum", "method": {"name": "harmonic phonons by finite displacements in r²SCAN+rVV10", "program": "The DFT code for the forces and phonopy 4.13 for the interpolation, with our own scripts for the force constants and sums", "known_error": "In our tests of r²SCAN on insulators without moments, the highest optical frequency at Γ, without any longitudinal shift, was typically 1.3% from the measured one (91 crystals) and the entropy at 298 K 1.2% (62), with nine in ten within about 6 and 4%, but one soft polar mode was 30% too low."}, "notes": ["The force constants are from frozen waves at 5 distinct wavevectors, on a superlattice that is at least 16 Å across.", "The LO–TO splitting is from Born charges and ε∞ found by perturbation theory with r²SCAN.", "The optical frequencies at Γ are without the shift of the longitudinal modes.", "The sums over the modes are given whether or not the crystal survives to each temperature, and leave out anharmonicity and thermal expansion.", "An instability between the calculated wavevectors could be missed, as could a weak one to a uniform strain.", "The Debye temperature is that of a Debye spectrum with the same mean frequency, and can lie far from the usual one, which rests on the sound waves.", "The dispersion's lines are in the reciprocal axes of the conventional cell, and run from Γ up to the wave that doubles the primitive cell. A point with * is interpolated, which is least sure for the lowest branches, and can make a real mode imaginary. At ζ = 0 the longitudinal modes have their shift for that direction.", "The values leave out spin–orbit coupling.", "The remaining notes are on the crystal's structure and ground state.", "The gap in r²SCAN+rVV10 is typically 20 to 30% too narrow, by our tests.", "With spin–orbit coupling a gap in r²SCAN+rVV10 is usually too narrow, so it needn't be nearer the real one than the gap without."], "values": {"has_imaginary_modes": false, "highest_frequency_cm-1": 329, "optical_frequencies_at_gamma_cm-1": [39, 39, 39, 80, 80, 80, 151, 151, 151, 172, 172, 173, 267, 267, 267, 282, 282, 282, 302, 302, 302], "highest_longitudinal_frequency_at_gamma_cm-1": 329, "frequencies_at_zone_boundary_cm-1": {"R": [29, 29, 29, 49, 49, 54, 54, 54, 136, 136, 136, 167, 173, 173, 173, 273, 273, 273, 287, 287, 287, 287, 287, 320], "X": [32, 32, 44, 60, 60, 90, 90, 96, 107, 119, 150, 150, 162, 163, 178, 269, 272, 272, 274, 274, 288, 288, 308, 326], "M": [34, 34, 43, 57, 57, 89, 89, 96, 133, 133, 134, 147, 157, 157, 178, 271, 274, 274, 281, 286, 287, 287, 294, 308]}, "dispersion_cm-1": {"(ζ, 0, 0)": {"ζ = 0": [0, 0, 0, 39, 39, 42, 80, 80, 80, 151, 151, 160, 172, 172, 173, 267, 267, 267, 282, 282, 301, 302, 302, 329], "ζ = 1/8*": [12, 12, 25, 42, 42, 46, 82, 82, 82, 151, 151, 158, 170, 171, 174, 267, 267, 267, 281, 281, 300, 300, 302, 328], "ζ = 1/4*": [23, 23, 37, 49, 49, 64, 85, 85, 87, 149, 151, 151, 166, 168, 176, 268, 268, 268, 280, 280, 295, 295, 304, 327], "ζ = 3/8*": [30, 30, 42, 57, 57, 89, 89, 89, 93, 134, 150, 150, 163, 165, 177, 269, 270, 270, 277, 277, 290, 290, 307, 326], "ζ = 1/2": [32, 32, 44, 60, 60, 90, 90, 96, 107, 119, 150, 150, 162, 163, 178, 269, 272, 272, 274, 274, 288, 288, 308, 326]}, "(ζ, ζ, 0)": {"ζ = 0": [0, 0, 0, 39, 39, 42, 80, 80, 80, 151, 151, 160, 172, 172, 173, 267, 267, 267, 282, 282, 301, 302, 302, 329], "ζ = 1/8*": [11, 22, 33, 42, 46, 54, 80, 83, 87, 150, 151, 157, 167, 170, 174, 267, 268, 268, 281, 282, 298, 300, 301, 326], "ζ = 1/4*": [22, 34, 41, 48, 63, 79, 85, 87, 99, 143, 146, 152, 160, 166, 176, 268, 268, 271, 280, 281, 292, 298, 298, 319], "ζ = 3/8*": [30, 38, 41, 55, 69, 81, 88, 98, 117, 135, 139, 149, 158, 162, 177, 269, 271, 275, 280, 282, 289, 291, 297, 310], "ζ = 1/2": [34, 34, 43, 57, 57, 89, 89, 96, 133, 133, 134, 147, 157, 157, 178, 271, 274, 274, 281, 286, 287, 287, 294, 308]}, "(ζ, ζ, ζ)": {"ζ = 0": [0, 0, 0, 39, 39, 42, 80, 80, 80, 151, 151, 160, 172, 172, 173, 267, 267, 267, 282, 282, 301, 302, 302, 329], "ζ = 1/8*": [16, 16, 38, 44, 44, 66, 78, 88, 88, 149, 149, 157, 167, 167, 175, 268, 268, 268, 281, 281, 298, 299, 299, 325], "ζ = 1/4": [27, 27, 45, 51, 51, 71, 93, 93, 111, 140, 140, 152, 164, 164, 176, 269, 272, 272, 280, 280, 294, 294, 296, 317], "ζ = 3/8*": [30, 30, 39, 52, 52, 60, 71, 71, 135, 136, 136, 157, 169, 169, 173, 271, 274, 274, 282, 282, 289, 289, 291, 317], "ζ = 1/2": [29, 29, 29, 49, 49, 54, 54, 54, 136, 136, 136, 167, 173, 173, 173, 273, 273, 273, 287, 287, 287, 287, 287, 320]}}, "density_of_states": {"bin_width_cm-1": 20, "percent_of_modes": [1, 9, 9, 7, 9, 1, 7, 8, 12, 0, 0, 0, 0, 17, 15, 5, 1]}, "mean_frequency_cm-1": 170, "mean_frequency_by_element_cm-1": {"Mg": 249, "Hg": 60, "Se": 138}, "debye_temperature_of_the_mean_frequency_K": 326, "widest_gap_cm-1": 89, "branch_groups": [{"branches": 15, "range_cm-1": [0, 178], "kinetic_energy_percent": {"Se": 69, "Hg": 20, "Mg": 11}}, {"branches": 9, "range_cm-1": [267, 329], "kinetic_energy_percent": {"Mg": 82, "Se": 18}}], "zero_point_energy_meV_per_atom": 31.6, "vibrational_free_energy_meV_per_atom": {"50 K": 30, "100 K": 25, "200 K": 2, "298 K": -31, "600 K": -174, "1000 K": -424}, "vibrational_entropy_J_per_K_mol_atoms": {"50 K": 6.4, "100 K": 14.7, "200 K": 27.7, "298 K": 36.7, "600 K": 53.4, "1000 K": 66.0}, "isochoric_heat_capacity_J_per_K_mol_atoms": {"50 K": 8.7, "100 K": 15.5, "200 K": 21.4, "298 K": 23.2, "600 K": 24.5, "1000 K": 24.8}, "isochoric_specific_heat_at_298_K_J_per_g_K": 0.315, "mean_on_site_force_constant_N_per_m": {"Mg": 98, "Hg": 71, "Se": 113}, "rms_displacement_along_one_axis_at_298_K_Å": {"Mg": 0.134, "Hg": 0.165, "Se": 0.127}, "rms_displacement_along_one_axis_at_0_K_Å": {"Mg": 0.062, "Hg": 0.046, "Se": 0.047}}, "structure": {"cell": {"a": 5.979}, "sites": [["Mg", "3c", 0, 0.5, 0.5], ["Hg", "1a", 0, 0, 0], ["Se", "4e", 0.2575, 0.2575, 0.2575]], "relaxed_in": "r²SCAN+rVV10", "starting_structure": "a calculated one, made by putting other elements into a structure from the Materials Project or the Crystallography Open Database and relaxing it with the learned potential PET-OMat"}, "ground_state": {"method": "r²SCAN+rVV10", "program": "dft", "energy_above_hull_meV_per_atom": 31, "magnetic_order": "none"}, "notes_on_the_results": {"notes": ["The zone's boundary is listed only where a wave doubles the cell. The softest mode there has 73% of its kinetic energy on Hg and 24% on Se. Hg moves furthest."]}, "run_times": {"this_property": ["r²SCAN+rVV10 single point (8 atoms, 128 k-points): 11 s on 4 vCPUs (AMD EPYC).", "r²SCAN+rVV10 single point, 20 runs: from 10 s (8 atoms, 128 k-points) to 56 s (32 atoms, 32 k-points) on 16 vCPUs (AMD EPYC), summing to 8.4 min.", "r²SCAN DFPT permittivity and Born charges with their ground state (8 atoms, 5×5×5 k-mesh, further k-points of its own for the field's response): 42 s on 4 vCPUs (Intel Xeon 6975P-C).", "phonopy, phonon spectrum and thermal properties from given force constants (8 atoms): 2 s on 4 vCPUs (Intel Xeon).", "phonopy, phonon density of states from given force constants (8 atoms): 1 s on 4 vCPUs (Intel Xeon).", "phonopy, phonon dispersion from given force constants (8 atoms): 2 s on 4 vCPUs (Intel Xeon).", "Together these used 2.3 vCPU-hours."]}}